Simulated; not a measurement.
{"formula": "WRu3", "space_group": "I4/mmm", "property": "band gap", "method": {"name": "HSE06, without phonons or spin–orbit coupling", "program": "dft", "known_error": "In our tests HSE06 closed several narrow gaps, of up to 0.3 eV, and an optical one of 0.75 eV. A zero can also be false where the real crystal has a lower symmetry."}, "caution": "The crystal's structure or ground state is in some doubt; see the notes after the results.", "values": {"band_gap_eV": 0.0, "band_gap_with_spin_orbit_eV": null}, "structure": {"cell": {"a": 3.829, "c": 15.378}, "sites": [["W", "4e", 0, 0, 0.1238], ["Ru", "4c", 0, 0.5, 0], ["Ru", "4d", 0, 0.5, 0.25], ["Ru", "4e", 0, 0, 0.374]], "relaxed_in": "r²SCAN", "starting_structure": "a calculated one from the Alexandria database"}, "ground_state": {"method": "r²SCAN", "program": "dft", "energy_above_hull_meV_per_atom": 59, "band_gap_eV": 0.0, "band_gap_with_spin_orbit_eV": 0.0, "magnetic_order": "none"}, "notes_on_the_results": {"notes": ["HSE06 with spin–orbit coupling wasn't run, since so plain a metal would have no gap with it either.", "The remaining notes are on the crystal's structure and ground state.", "The crystal lies 59 meV per atom above another structure of this formula, one from the Materials Project in space group P6_3/mmc."]}, "run_times": {"this_property": ["HSE06 single point with band energies (8 atoms, 147 k-points, bands at 8 k-points): 20 s on 16 vCPUs (AMD EPYC)."]}}